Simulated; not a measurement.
{"formula": "Ca3Pb", "space_group": "Pm-3m", "property": "Seebeck coefficient against doping and temperature", "of": {"carriers": "electrons"}, "method": {"name": "Boltzmann equation at a constant relaxation time, on HSE06's bands with spin–orbit coupling, as our own script fitted them to its levels and r²SCAN's", "program": "The DFT code and BoltzTraP2 26.3.1", "known_error": "In our tests on five undoped semimetals at 300 K, it had the wrong sign in two, and missed the measured coefficients by 8 to 79 μV/K, while it gave another, Fe₂VAl, a false gap of about 1 eV. In later tests with the DFT code on ScAs and WSi₂, whose bands overlap by over 1 eV, it had the right signs, and missed their small coefficients by up to 7 μV/K. Our only test on a doped crystal whose bands overlap by over 0.1 eV in r²SCAN was Cu₃SbSe₄, which is really a semiconductor, and there it missed measured coefficients by up to 370 μV/K."}, "notes": ["BoltzTraP2 interpolated the bands from 218 k-points that symmetry leaves distinct, and misses further points near the edges by about 1 meV.", "Each mass is that of one parabolic band with as many electrons and the same conductivity or Seebeck coefficient. Those are of the electrons alone, and count the undoped crystal's own among them.", "While one sign of carrier conducts, the coefficient depends on how the relaxation time changes with energy, and not on its length. The second set of values has scattering in proportion to the density of states, which in doped crystals missed measurements by more, nearly always falling short, and sometimes had the wrong sign. Among undoped semimetals it had the measured sign in CoSi, NbP, NbAs, TaAs and ScAs, but on r²SCAN's bands not in Fe₂VAl.", "Doping only moves the Fermi level in the static crystal's bands, which is crude at 10²¹ per cm³. Phonon drag and polarons are left out, and whether the crystal can be so doped or so heated isn't calculated."], "caution": "Some of these results are doubtful; see the notes after them.", "values": {"net_doping_per_cm3": [1e+18, 1e+19, 1e+20, 1e+21], "seebeck_coefficient_microvolt_per_K": {"300 K": [-19, -19, -28, -21], "600 K": [-39, -40, -53, -41], "900 K": [-57, -58, -68, -60]}, "seebeck_coefficient_with_scattering_by_density_of_states_microvolt_per_K": {"300 K": [-50, -50, -47, -8], "600 K": [-77, -76, -66, -15], "900 K": [-82, -81, -74, -22]}, "conductivity_over_relaxation_time_1e18_per_ohm_m_s": {"300 K": [14, 14, 16, 72], "600 K": [16, 16, 18, 71], "900 K": [21, 22, 24, 70]}, "undoped_seebeck_coefficient_microvolt_per_K": {"300 K": -18, "600 K": -39, "900 K": -56}, "undoped_seebeck_coefficient_with_scattering_by_density_of_states_microvolt_per_K": {"300 K": -50, "600 K": -77, "900 K": -82}, "undoped_conductivity_over_relaxation_time_1e18_per_ohm_m_s": {"300 K": 14, "600 K": 16, "900 K": 21}, "undoped_carriers_of_each_sign_per_cm3": {"300 K": 8.2e+19, "600 K": 1.2e+20, "900 K": 1.9e+20}, "fermi_level_above_the_conduction_band_bottom_eV": {"300 K": [0.13, 0.13, 0.17, 0.55], "600 K": [0.15, 0.15, 0.18, 0.54], "900 K": [0.18, 0.18, 0.21, 0.53]}, "conductivity_mass_in_electron_masses": {"300 K": [0.26, 0.26, 0.28, 0.39], "600 K": [0.29, 0.29, 0.3, 0.4], "900 K": [0.32, 0.32, 0.33, 0.4]}, "seebeck_mass_in_electron_masses": {"300 K": [0.51, 0.51, 0.5, 0.69], "600 K": [0.52, 0.52, 0.53, 0.69], "900 K": [0.56, 0.56, 0.57, 0.69]}, "highest_power_factor_over_relaxation_time_1e10_W_per_m_K2_s": {"300 K": 3.7, "600 K": 13, "900 K": 26}, "doping_at_that_power_factor_per_cm3": {"300 K": 6e+20, "600 K": 6e+20, "900 K": 8e+20}, "seebeck_coefficient_at_that_power_factor_microvolt_per_K": {"300 K": -28, "600 K": -52, "900 K": -68}, "overlap_of_these_bands_eV": 0.22}, "structure": {"cell": {"a": 5.04}, "sites": [["Ca", "3c", 0, 0.5, 0.5], ["Pb", "1a", 0, 0, 0]], "relaxed_in": "r²SCAN", "starting_structure": "a calculated one from the Materials Project"}, "ground_state": {"method": "r²SCAN", "program": "dft", "energy_above_hull_meV_per_atom": 53, "magnetic_order": "none"}, "notes_on_the_results": {"notes": ["The bands are r²SCAN's, corrected by a fit to HSE06's own levels at 76 k-points. Near the edges the fit misses a point that is left out of it by about 6 meV, on average.", "The bands have an overlap of 0.22 eV, against an overlap of 0.31 eV in r²SCAN with spin–orbit coupling. A narrow gap or an overlap can change much with the method, and these results with it.", "Within 0.3 eV of their bottom, the conduction bands have minima at R (one valley, shared by 2 bands). Near the valence band's top the fit misses one of HSE06's own levels by 38 meV. Valleys with a barrier of under 15 meV between them count as one.", "If the real crystal has a gap, even HSE06 may leave it too narrow or closed, since the structure was relaxed without one, which can move the bonds that set it.", "The undoped crystal's own electrons and holes change the coefficient by 10 μV/K or more up to 10²⁰ per cm³ at 300 K, up to 10²⁰ at 600 K and up to 10²⁰ at 900 K, and the second set's often at heavier doping and lower temperature too. Those values hang on the overlap, and on giving electrons and holes the same relaxation time.", "The undoped values hang on the overlap, and the coefficient above all on the assumption that electrons and holes have the same relaxation time.", "The highest power factor is sought among the dopings of 10¹⁷ to 10²¹ per cm³ that give the coefficient the carriers' own sign, and leave the Fermi level within 0.5 eV of the overlap. At 300, 600 and 900 K its coefficient is under 100 μV/K in size, so the carriers' own conduction of heat would leave a poor thermoelectric.", "The remaining notes are on the crystal's structure and ground state.", "Only estimates put some other structures of this formula higher, so one may still be lower. They rest partly on a stored DFT result in the DFT code's r²SCAN+rVV10, shifted by a fit to the scale of the DFT code's r²SCAN, and partly on a structure that a learned potential relaxed, and DFT didn't.", "The ground state's bands, in r²SCAN, touch or overlap only slightly, and that functional can close a real gap.", "Spin–orbit coupling takes the ground state's density of states at the Fermi level from 0.07 to 0.02 per eV per atom."]}, "run_times": {"this_property": ["r²SCAN+SOC single point with band energies, 5 runs (4 atoms, 128 k-points): from 4 s (bands at 4 k-points) to 18 s (bands at 67 k-points) on 4 vCPUs (AMD EPYC), summing to 42 s.", "r²SCAN+SOC single point with band energies, 2 runs (4 atoms, 128 k-points): 12 s (bands at 93 k-points) and 12 s (bands at 109 k-points) on 16 vCPUs (AMD EPYC).", "Gaussian-process model of a hybrid's correction to the bands, 4 runs: 1 to 2 s each on 4 vCPUs (Intel Xeon), summing to 6 s.", "HSE06+SOC single point with band energies, 3 runs (4 atoms, 54 k-points, light settings): from 24 s to 32 s (both of those: bands at 20 k-points) on 16 vCPUs (AMD EPYC), summing to 88 s.", "BoltzTraP2, band interpolation and Boltzmann transport (4 atoms, 6 bands, 218 irreducible k-points): 10 s on 4 vCPUs (Intel Xeon).", "BoltzTraP2, band interpolation and search for valleys (4 atoms, 6 bands, 218 irreducible k-points): 11 s on 4 vCPUs (Intel Xeon).", "Together these used 34 vCPU-minutes."]}}